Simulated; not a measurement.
{"formula": "Zr3IrGa3", "space_group": "Cmcm", "property": "plasma frequency and Fermi velocity", "method": {"name": "r²SCAN", "program": "The DFT code and BoltzTraP2 26.3.1", "known_error": "In our tests on 28 metals, its plasma frequencies missed the measured ones by 13% in the median and were mostly too high, most of all in the magnets Fe and FeSn, at 1.7 and 2.6 times the measured."}, "notes": ["BoltzTraP2 interpolated the bands from 363 irreducible k-points. The sums over the Fermi surface are at 300 K, without spin–orbit coupling. The plasma frequency is Drude's, unscreened. All electrons are taken to have one mean free path λ, which isn't calculated. Correlations that make electrons heavier are left out."], "structure": {"cell": {"a": 3.767, "b": 10.172, "c": 13.24}, "sites": [["Zr", "4c", 0, 0.0074, 0.25], ["Zr", "8f", 0, 0.3092, 0.0969], ["Ir", "4a", 0, 0, 0], ["Ga", "4c", 0, 0.7385, 0.25], ["Ga", "8f", 0, 0.4097, 0.6028]], "relaxed_in": "r²SCAN", "starting_structure": "a calculated one from the Alexandria database"}, "values": {"plasma_frequency_eV": 3.4, "rms_fermi_velocity_1e5_m_per_s": 3.84, "resistivity_times_mean_free_path_1e-16_ohm_m2": 18.3, "lowest_plasma_frequency_eV": 2.73, "highest_plasma_frequency_eV": 4.19, "resistivity_times_mean_free_path_along_best_axis_1e-16_ohm_m2": 12.5, "resistivity_times_mean_free_path_along_worst_axis_1e-16_ohm_m2": 28.1}, "ground_state": {"method": "r²SCAN", "program": "dft", "energy_above_hull_meV_per_atom": 68, "magnetic_order": "none"}, "notes_on_the_results": {"notes": ["The plasma frequency is 4.19 eV along a, 3.10 along b and 2.73 along c, with a root mean square of 3.40. On their own k-mesh, these sums have 0.54 states per eV and atom at the Fermi level.", "The resistivity times λ is 12.5 × 10⁻¹⁶ Ω m² along a, 20.5 along b and 28.1 along c, with a harmonic mean of 18.3."]}, "run_times": {"this_property": ["r²SCAN single point with band energies, 5 runs (14 atoms, 225 k-points): from 7 s (bands at 60 k-points) to 41 s (bands at 320 k-points) on 16 vCPUs (AMD EPYC), summing to 1.9 min.", "BoltzTraP2, band interpolation and Boltzmann transport, 3 runs (14 atoms, 10 bands): from 3 s (60 irreducible k-points) to 4 s (363 irreducible k-points) on 4 vCPUs (AMD EPYC), summing to 11 s.", "Together these used 31 vCPU-minutes."]}}